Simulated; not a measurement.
{"formula": "NaLiB2N2H10", "space_group": "P-1", "property": "infrared spectrum", "method": {"name": "r²SCAN, from the harmonic vibrations at Γ and the Born charges", "program": "dft", "known_error": "In our tests of r²SCAN on 200 measured infrared and Raman lines of 41 crystals, half of the frequencies were within 1.6% and nine in ten within 7%, soft ones worst, but no intensity was compared with a measurement."}, "notes": ["By symmetry, the optical modes are 48Ag, seen in Raman spectra alone; and 45Au, seen in infrared spectra alone.", "Only a few kinds of bond are examined in naming a mode's motion, so it may also stretch others.", "The lines are at their harmonic, transverse frequencies. Stability away from Γ wasn't calculated. Intensities are areas, averaged over directions and for a mole of the formula as it's written. A relative one has the largest as 100, and is null where symmetry forbids the line. Only the main shares of the kinetic energy are given.", "Harmonic stretches of bonds to H lie several per cent above the real ones.", "The remaining notes are on the crystal's structure and ground state.", "The gap in r²SCAN is typically 20 to 30% too narrow, by our tests."], "caution": "The crystal's structure or ground state is in some doubt; see the notes after the results.", "structure": {"cell": {"a": 5.056, "b": 7.147, "c": 8.777, "alpha": 102.55, "beta": 101.36, "gamma": 109.6}, "sites": [["Na", "2i", 0.1476, 0.268, 0.4813], ["Li", "2i", 0.4907, 0.061, 0.8697], ["B", "2i", -0.0366, 0.8717, 0.2478], ["B", "2i", 0.3551, 0.6894, 0.6967], ["N", "2i", 0.1078, 0.7573, 0.1429], ["N", "2i", 0.4883, 0.2214, 0.1163], ["H", "2i", 0.0452, 0.9756, 0.7941], ["H", "2i", -0.0232, 0.6825, 0.0262], ["H", "2i", 0.0974, 0.5725, 0.6704], ["H", "2i", 0.1159, 0.9365, 0.3904], ["H", "2i", 0.1325, 0.6419, 0.1868], ["H", "2i", 0.2677, 0.1704, 0.0979], ["H", "2i", 0.2911, 0.2366, 0.7577], ["H", "2i", 0.3625, 0.8316, 0.6373], ["H", "2i", 0.4738, 0.5898, 0.6231], ["H", "2i", 0.5394, 0.341, 0.0678]], "relaxed_in": "r²SCAN", "starting_structure": "a calculated one from the Open Quantum Materials Database"}, "values": {"infrared_active_lines": 45, "strongest_line_cm-1": 2260, "its_intensity_km_per_mol": 928, "total_intensity_km_per_mol": 5599, "highest_polar_longitudinal_frequency_cm-1": 3532, "lines": [{"frequency_cm-1": 92, "symmetry": "Ag", "relative_intensity": null, "raman_active": true, "kinetic_energy": "Na 44%, B 22%, N 20%"}, {"frequency_cm-1": 98, "symmetry": "Ag", "relative_intensity": null, "raman_active": true, "kinetic_energy": "N 33%, B 25%, Na 18%", "motion": "shifts H₅BN groups"}, {"frequency_cm-1": 104, "symmetry": "Au", "relative_intensity": 0, "raman_active": false, "kinetic_energy": "Na 45%, N 31%"}, {"frequency_cm-1": 109, "symmetry": "Au", "relative_intensity": 0, "raman_active": false, "kinetic_energy": "Na 44%, N 29%, H 15%"}, {"frequency_cm-1": 112, "symmetry": "Ag", "relative_intensity": null, "raman_active": true, "kinetic_energy": "Na 53%, N 22%"}, {"frequency_cm-1": 123, "symmetry": "Ag", "relative_intensity": null, "raman_active": true, "kinetic_energy": "N 37%, B 22%, Na 21%", "motion": "shifts H₅BN groups"}, {"frequency_cm-1": 149, "symmetry": "Ag", "relative_intensity": null, "raman_active": true, "kinetic_energy": "N 48%, H 21%, Na 19%"}, {"frequency_cm-1": 156, "symmetry": "Ag", "relative_intensity": null, "raman_active": true, "kinetic_energy": "Na 44%, N 28%"}, {"frequency_cm-1": 168, "symmetry": "Au", "relative_intensity": 0, "raman_active": false, "kinetic_energy": "N 54%, H 18%", "motion": "shifts H₅BN groups"}, {"frequency_cm-1": 174, "symmetry": "Au", "relative_intensity": 12, "raman_active": false, "kinetic_energy": "N 36%, Na 26%, B 19%"}, {"frequency_cm-1": 177, "symmetry": "Au", "relative_intensity": 12, "raman_active": false, "kinetic_energy": "B 33%, Na 29%, N 23%"}, {"frequency_cm-1": 183, "symmetry": "Ag", "relative_intensity": null, "raman_active": true, "kinetic_energy": "N 41%, B 25%, Na 16%", "motion": "shifts H₅BN groups"}, {"frequency_cm-1": 190, "symmetry": "Ag", "relative_intensity": null, "raman_active": true, "kinetic_energy": "Na 48%, B 28%, H 16%"}, {"frequency_cm-1": 197, "symmetry": "Au", "relative_intensity": 4, "raman_active": false, "kinetic_energy": "N 44%, H 21%, Na 18%", "motion": "shifts H₅BN groups"}, {"frequency_cm-1": 210, "symmetry": "Ag", "relative_intensity": null, "raman_active": true, "kinetic_energy": "B 30%, N 24%, Na 24%"}, {"frequency_cm-1": 213, "symmetry": "Au", "relative_intensity": 4, "raman_active": false, "kinetic_energy": "B 37%, H 25%, N 23%"}, {"frequency_cm-1": 230, "symmetry": "Au", "relative_intensity": 2, "raman_active": false, "kinetic_energy": "Li 54%, H 19%"}, {"frequency_cm-1": 237, "symmetry": "Ag", "relative_intensity": null, "raman_active": true, "kinetic_energy": "H 35%, N 29%, B 25%", "motion": "turns H₅BN groups"}, {"frequency_cm-1": 245, "symmetry": "Au", "relative_intensity": 12, "raman_active": false, "kinetic_energy": "B 37%, H 28%, Li 22%", "motion": "turns H₅BN groups"}, {"frequency_cm-1": 249, "symmetry": "Ag", "relative_intensity": null, "raman_active": true, "kinetic_energy": "B 41%, H 33%, N 20%", "motion": "turns H₅BN groups"}, {"frequency_cm-1": 260, "symmetry": "Ag", "relative_intensity": null, "raman_active": true, "kinetic_energy": "N 42%, B 27%, H 22%"}, {"frequency_cm-1": 267, "symmetry": "Au", "relative_intensity": 13, "raman_active": false, "kinetic_energy": "B 46%, H 32%", "motion": "turns H₅BN groups"}, {"frequency_cm-1": 274, "symmetry": "Ag", "relative_intensity": null, "raman_active": true, "kinetic_energy": "B 49%, H 30%", "motion": "turns H₅BN groups"}, {"frequency_cm-1": 277, "symmetry": "Au", "relative_intensity": 2, "raman_active": false, "kinetic_energy": "B 58%, H 33%", "motion": "turns H₅BN groups"}, {"frequency_cm-1": 300, "symmetry": "Ag", "relative_intensity": null, "raman_active": true, "kinetic_energy": "Li 67%"}, {"frequency_cm-1": 336, "symmetry": "Ag", "relative_intensity": null, "raman_active": true, "kinetic_energy": "Li 49%, H 30%, N 17%"}, {"frequency_cm-1": 380, "symmetry": "Au", "relative_intensity": 5, "raman_active": false, "kinetic_energy": "H 61%, Li 22%"}, {"frequency_cm-1": 403, "symmetry": "Au", "relative_intensity": 13, "raman_active": false, "kinetic_energy": "Li 55%, H 28%"}, {"frequency_cm-1": 428, "symmetry": "Ag", "relative_intensity": null, "raman_active": true, "kinetic_energy": "Li 60%, H 26%"}, {"frequency_cm-1": 441, "symmetry": "Ag", "relative_intensity": null, "raman_active": true, "kinetic_energy": "H 94%", "motion": "turns H₅BN groups"}, {"frequency_cm-1": 448, "symmetry": "Au", "relative_intensity": 8, "raman_active": false, "kinetic_energy": "Li 46%, H 41%"}, {"frequency_cm-1": 461, "symmetry": "Au", "relative_intensity": 5, "raman_active": false, "kinetic_energy": "H 83%"}, {"frequency_cm-1": 475, "symmetry": "Ag", "relative_intensity": null, "raman_active": true, "kinetic_energy": "H 55%, Li 37%"}, {"frequency_cm-1": 506, "symmetry": "Au", "relative_intensity": 3, "raman_active": false, "kinetic_energy": "H 83%"}, {"frequency_cm-1": 506, "symmetry": "Ag", "relative_intensity": null, "raman_active": true, "kinetic_energy": "H 76%", "motion": "bends H₅BN groups"}, {"frequency_cm-1": 512, "symmetry": "Ag", "relative_intensity": null, "raman_active": true, "kinetic_energy": "H 81%, Li 15%", "motion": "bends H₅BN groups"}, {"frequency_cm-1": 542, "symmetry": "Au", "relative_intensity": 20, "raman_active": false, "kinetic_energy": "H 69%, Li 16%", "motion": "bends H₅BN groups"}, {"frequency_cm-1": 781, "symmetry": "Ag", "relative_intensity": null, "raman_active": true, "kinetic_energy": "H 88%", "motion": "bends H₅BN groups"}, {"frequency_cm-1": 812, "symmetry": "Au", "relative_intensity": 25, "raman_active": false, "kinetic_energy": "H 90%", "motion": "bends H₅BN groups"}, {"frequency_cm-1": 832, "symmetry": "Ag", "relative_intensity": null, "raman_active": true, "kinetic_energy": "H 77%", "motion": "bends H₅BN groups"}, {"frequency_cm-1": 835, "symmetry": "Au", "relative_intensity": 16, "raman_active": false, "kinetic_energy": "H 76%", "motion": "bends H₅BN groups"}, {"frequency_cm-1": 853, "symmetry": "Au", "relative_intensity": 3, "raman_active": false, "kinetic_energy": "H 94%", "motion": "bends H₅BN groups"}, {"frequency_cm-1": 859, "symmetry": "Ag", "relative_intensity": null, "raman_active": true, "kinetic_energy": "H 92%", "motion": "bends H₅BN groups"}, {"frequency_cm-1": 872, "symmetry": "Ag", "relative_intensity": null, "raman_active": true, "kinetic_energy": "H 95%", "motion": "bends H₅BN groups"}, {"frequency_cm-1": 874, "symmetry": "Au", "relative_intensity": 3, "raman_active": false, "kinetic_energy": "H 93%", "motion": "bends H₅BN groups"}, {"frequency_cm-1": 901, "symmetry": "Au", "relative_intensity": 2, "raman_active": false, "kinetic_energy": "B 39%, N 31%, H 30%", "motion": "stretches B–N"}, {"frequency_cm-1": 906, "symmetry": "Ag", "relative_intensity": null, "raman_active": true, "kinetic_energy": "B 39%, N 31%, H 30%", "motion": "stretches B–N"}, {"frequency_cm-1": 915, "symmetry": "Au", "relative_intensity": 3, "raman_active": false, "kinetic_energy": "B 41%, N 38%, H 21%", "motion": "stretches B–N"}, {"frequency_cm-1": 918, "symmetry": "Ag", "relative_intensity": null, "raman_active": true, "kinetic_energy": "B 40%, N 37%, H 23%", "motion": "stretches B–N"}, {"frequency_cm-1": 1032, "symmetry": "Au", "relative_intensity": 16, "raman_active": false, "kinetic_energy": "H 73%, B 16%", "motion": "bends H₅BN groups"}, {"frequency_cm-1": 1032, "symmetry": "Ag", "relative_intensity": null, "raman_active": true, "kinetic_energy": "H 72%, B 16%", "motion": "bends H₅BN groups"}, {"frequency_cm-1": 1046, "symmetry": "Au", "relative_intensity": 14, "raman_active": false, "kinetic_energy": "H 71%, B 17%", "motion": "bends H₅BN groups"}, {"frequency_cm-1": 1049, "symmetry": "Ag", "relative_intensity": null, "raman_active": true, "kinetic_energy": "H 70%, B 17%", "motion": "bends H₅BN groups"}, {"frequency_cm-1": 1159, "symmetry": "Au", "relative_intensity": 9, "raman_active": false, "kinetic_energy": "H 77%", "motion": "bends H₅BN groups"}, {"frequency_cm-1": 1163, "symmetry": "Ag", "relative_intensity": null, "raman_active": true, "kinetic_energy": "H 76%", "motion": "bends H₅BN groups"}, {"frequency_cm-1": 1167, "symmetry": "Ag", "relative_intensity": null, "raman_active": true, "kinetic_energy": "H 78%", "motion": "bends H₅BN groups"}, {"frequency_cm-1": 1171, "symmetry": "Au", "relative_intensity": 0, "raman_active": false, "kinetic_energy": "H 78%", "motion": "bends H₅BN groups"}, {"frequency_cm-1": 1202, "symmetry": "Au", "relative_intensity": 27, "raman_active": false, "kinetic_energy": "H 86%", "motion": "bends H₅BN groups"}, {"frequency_cm-1": 1207, "symmetry": "Au", "relative_intensity": 5, "raman_active": false, "kinetic_energy": "H 85%", "motion": "bends H₅BN groups"}, {"frequency_cm-1": 1211, "symmetry": "Ag", "relative_intensity": null, "raman_active": true, "kinetic_energy": "H 87%", "motion": "bends H₅BN groups"}, {"frequency_cm-1": 1213, "symmetry": "Ag", "relative_intensity": null, "raman_active": true, "kinetic_energy": "H 85%", "motion": "bends H₅BN groups"}, {"frequency_cm-1": 1243, "symmetry": "Au", "relative_intensity": 10, "raman_active": false, "kinetic_energy": "H 91%", "motion": "bends H₅BN groups"}, {"frequency_cm-1": 1249, "symmetry": "Ag", "relative_intensity": null, "raman_active": true, "kinetic_energy": "H 90%", "motion": "bends H₅BN groups"}, {"frequency_cm-1": 1272, "symmetry": "Au", "relative_intensity": 7, "raman_active": false, "kinetic_energy": "H 94%", "motion": "bends H₅BN groups"}, {"frequency_cm-1": 1272, "symmetry": "Ag", "relative_intensity": null, "raman_active": true, "kinetic_energy": "H 94%", "motion": "bends H₅BN groups"}, {"frequency_cm-1": 1278, "symmetry": "Au", "relative_intensity": 3, "raman_active": false, "kinetic_energy": "H 95%", "motion": "bends H₅BN groups"}, {"frequency_cm-1": 1280, "symmetry": "Ag", "relative_intensity": null, "raman_active": true, "kinetic_energy": "H 95%", "motion": "bends H₅BN groups"}, {"frequency_cm-1": 1289, "symmetry": "Au", "relative_intensity": 6, "raman_active": false, "kinetic_energy": "H 95%", "motion": "bends H₅BN groups"}, {"frequency_cm-1": 1290, "symmetry": "Ag", "relative_intensity": null, "raman_active": true, "kinetic_energy": "H 95%", "motion": "bends H₅BN groups"}, {"frequency_cm-1": 1578, "symmetry": "Ag", "relative_intensity": null, "raman_active": true, "kinetic_energy": "H 92%", "motion": "bends H₅BN groups"}, {"frequency_cm-1": 1579, "symmetry": "Au", "relative_intensity": 9, "raman_active": false, "kinetic_energy": "H 93%", "motion": "bends H₅BN groups"}, {"frequency_cm-1": 1615, "symmetry": "Au", "relative_intensity": 5, "raman_active": false, "kinetic_energy": "H 93%", "motion": "bends H₅BN groups"}, {"frequency_cm-1": 1643, "symmetry": "Ag", "relative_intensity": null, "raman_active": true, "kinetic_energy": "H 93%", "motion": "bends H₅BN groups"}, {"frequency_cm-1": 2221, "symmetry": "Ag", "relative_intensity": null, "raman_active": true, "kinetic_energy": "H 93%", "motion": "stretches B–H"}, {"frequency_cm-1": 2222, "symmetry": "Au", "relative_intensity": 49, "raman_active": false, "kinetic_energy": "H 93%", "motion": "stretches B–H"}, {"frequency_cm-1": 2260, "symmetry": "Au", "relative_intensity": 100, "raman_active": false, "kinetic_energy": "H 92%", "motion": "stretches B–H antisymmetrically"}, {"frequency_cm-1": 2287, "symmetry": "Au", "relative_intensity": 48, "raman_active": false, "kinetic_energy": "H 93%", "motion": "stretches B–H"}, {"frequency_cm-1": 2287, "symmetry": "Ag", "relative_intensity": null, "raman_active": true, "kinetic_energy": "H 94%", "motion": "stretches B–H"}, {"frequency_cm-1": 2307, "symmetry": "Ag", "relative_intensity": null, "raman_active": true, "kinetic_energy": "H 94%", "motion": "stretches B–H"}, {"frequency_cm-1": 2307, "symmetry": "Au", "relative_intensity": 45, "raman_active": false, "kinetic_energy": "H 96%", "motion": "stretches B–H"}, {"frequency_cm-1": 2317, "symmetry": "Ag", "relative_intensity": null, "raman_active": true, "kinetic_energy": "H 91%", "motion": "stretches B–H antisymmetrically"}, {"frequency_cm-1": 2318, "symmetry": "Au", "relative_intensity": 40, "raman_active": false, "kinetic_energy": "H 91%", "motion": "stretches B–H antisymmetrically"}, {"frequency_cm-1": 2327, "symmetry": "Ag", "relative_intensity": null, "raman_active": true, "kinetic_energy": "H 95%", "motion": "stretches B–H"}, {"frequency_cm-1": 2343, "symmetry": "Au", "relative_intensity": 39, "raman_active": false, "kinetic_energy": "H 93%", "motion": "stretches B–H"}, {"frequency_cm-1": 2372, "symmetry": "Ag", "relative_intensity": null, "raman_active": true, "kinetic_energy": "H 93%", "motion": "stretches B–H"}, {"frequency_cm-1": 3451, "symmetry": "Ag", "relative_intensity": null, "raman_active": true, "kinetic_energy": "H 96%", "motion": "stretches N–H symmetrically"}, {"frequency_cm-1": 3453, "symmetry": "Au", "relative_intensity": 0, "raman_active": false, "kinetic_energy": "H 96%", "motion": "stretches N–H symmetrically"}, {"frequency_cm-1": 3459, "symmetry": "Au", "relative_intensity": 0, "raman_active": false, "kinetic_energy": "H 96%", "motion": "stretches N–H symmetrically"}, {"frequency_cm-1": 3463, "symmetry": "Ag", "relative_intensity": null, "raman_active": true, "kinetic_energy": "H 96%", "motion": "stretches N–H symmetrically"}, {"frequency_cm-1": 3528, "symmetry": "Ag", "relative_intensity": null, "raman_active": true, "kinetic_energy": "H 92%", "motion": "stretches N–H antisymmetrically"}, {"frequency_cm-1": 3528, "symmetry": "Au", "relative_intensity": 2, "raman_active": false, "kinetic_energy": "H 92%", "motion": "stretches N–H antisymmetrically"}, {"frequency_cm-1": 3530, "symmetry": "Ag", "relative_intensity": null, "raman_active": true, "kinetic_energy": "H 92%", "motion": "stretches N–H antisymmetrically"}, {"frequency_cm-1": 3532, "symmetry": "Au", "relative_intensity": 0, "raman_active": false, "kinetic_energy": "H 92%", "motion": "stretches N–H antisymmetrically"}]}, "ground_state": {"method": "r²SCAN", "program": "dft", "energy_above_hull_meV_per_atom": 34, "magnetic_order": "none"}, "notes_on_the_results": {"notes": ["The Born charges, as means over directions and each element's atoms, are 1.05 for Na, 0.97 for Li, 0.73 for B, −0.93 for N and −0.16 for H. A line's dipole needn't follow from the mean Born charges, since their principal values run from −1.52 to −0.53 for N and from −0.84 to 0.40 for H.", "The remaining notes are on the crystal's structure and ground state.", "Learned potentials relaxed some other structures of this formula and put them higher, and DFT didn't calculate them, so one may still be lower."]}, "run_times": {"this_property": ["r²SCAN DFPT Γ-point phonons, permittivity and Born charges with their ground state (32 atoms, 48 k-points, further k-points of its own for the field's response): 49 s on 16 vCPUs (AMD EPYC)."]}}